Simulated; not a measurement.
{"guest": "Ag", "face": "CoSi₂(111)", "about": "Ag in place of Si, from the face inwards. That bears on whether it gathers at the face of a growing film of CoSi2, or is buried in it. The face was cut from the crystal with a = 5.35 Å, with Si outermost. ", "method": "Plane-wave PAW DFT in VASP 6.6.1, with its usual datasets at 450 eV. rev-vdW-DF2 made the structures, from the proposals of the learned potential PET-MAD. RPBE, BEEF-vdW and r²SCAN+rVV10 are single points on those, with all lengths scaled to each one's own lattice. The face is an ideal one, in a small cell with no other defect, and energies are electronic unless they say otherwise. The slab is Co16Si32, 10.7 Å thick with its lowest 12 atoms held, in a cell of 0.50 nm² by 24.3 Å. Its k-mesh is 3×3 for structures and 5×5 for energies, which are extrapolated from a Gaussian smearing of 0.2 eV, and have a dipole correction. The slab's runs have no spin, and each state was tested for a magnet from one start in rev-vdW-DF2. Against rev-vdW-DF2's, lengths are +0.7% in RPBE, +0.2% in BEEF-vdW, -0.7% in r²SCAN+rVV10. The guest is counted from solid Ag, and the atom that it replaces from solid Si, which needn't be in equilibrium with this compound.", "search": "One Si atom was replaced in each of 4 of its planes. At each site, PET-MAD relaxed 32 starts up to 1.5 Å off the site, and DFT the lowest one or two that stayed within 2.4 Å of it and left the other atoms on theirs. Any structure in which whole planes of the film had slid was set aside, even if lower, since these values are for the unfaulted film. The guest may be lower between the atoms, on top of the face, or where a neighbour has filled the site, none of which is sought here, and nor is any barrier.", "known_errors": ["Our check against measurements, mostly quoted ones, had only lone atoms in pure metals, with no halogen and only two on a lattice site. It added the interstitials' zero-point energies. For the deepest H's energy against the enthalpy of solution in the bulk, in 14 cases (H), rev-vdW-DF2 was off by a mean 0.11 eV (24% of their mean size), and by 21% in the changes between them, which met our mark. The first figure is 42% in RPBE, 52% in BEEF-vdW and 23% in r²SCAN+rVV10. For the face's state against the deepest, beside the enthalpy of segregation, in 15 cases (C, S, Si and H), rev-vdW-DF2 was off by a mean 0.29 eV (23% of their mean size), and by 56% in the changes between them, which missed our mark. The first figure is 25% in RPBE, 25% in BEEF-vdW and 30% in r²SCAN+rVV10. Those on a lattice site were off by 0.70 eV (50%) and 0.75 eV (79%), against measurements that we had marked beforehand as weak.", "In random samples, the differences between a case's states and tops moved by a mean 0.01 eV (1% of their mean size) and at most 0.10 eV, in 174 cases, with two more k-points each way in rev-vdW-DF2. Lone atoms' formation energies then moved by a mean 0.01 eV (1% of their mean size) and at most 0.14 eV, in 171 cases. The Bader charges' grid wasn't tested.", "Our DFT code, a second code with its own datasets, differed on the energies between states and tops by a mean 0.02 eV (1% of their mean size) and at most 0.14 eV, in 122 cases, and in r²SCAN+rVV10 by a mean 0.02 eV (1% of their mean size) and at most 0.15 eV, in 122 cases. It didn't repeat the formation energies.", "On lattice sites, a larger slab moved those differences in rev-vdW-DF2 by a mean 0.11 eV (13% of their mean size) and at most 0.53 eV, in 18 cases, and the formation energies by a mean 0.09 eV (5% of their mean size) and at most 0.59 eV, in 20 cases.", "Between the atoms, a larger slab moved those differences in rev-vdW-DF2 by a mean 0.08 eV (4% of their mean size) and at most 0.37 eV, in 9 cases, and the formation energies by a mean 0.05 eV (4% of their mean size) and at most 0.20 eV, in 9 cases.", "With three times the starts, on the same potential, 1 of 119 states and 1 of 15 tops were new or over 0.05 eV lower."], "sites": [{"site_under_the_outermost_atoms_Å": 0.0, "the_guest_lies": "in the site", "formation_energy_eV": {"rev-vdW-DF2": 1.34, "RPBE": 1.14, "BEEF-vdW": 1.13, "r²SCAN+rVV10": 1.53, "range": "0.40 eV, 31% of their mean size", "signs": "agree"}, "energy_over_that_at_6.1_Å_eV": {"rev-vdW-DF2": -0.81, "RPBE": -1.07, "BEEF-vdW": -1.19, "r²SCAN+rVV10": -1.02, "range": "0.38 eV, 37% of their mean size", "signs": "agree"}, "in_rev-vdW-DF2": {"move_off_the_site_Å": 0.63, "height_over_the_clean_face's_outermost_atoms_Å": 0.63, "nearest_neighbours_Å": {"Co": [2.56, 2.56, 2.56], "Si": [3.03, 3.03, 3.03]}, "bader_charge_e": 0.01, "largest_move_of_a_film_atom_Å": 0.04, "it_and_its_neighbours_Å": "Ag 0.00 0.00 0.63; Co 0.00 -2.18 -0.72; Co -1.89 1.09 -0.72; Co 1.89 1.09 -0.72; Si 1.89 -1.09 -1.47; Si -1.89 -1.09 -1.48; Si 0.00 2.19 -1.48"}}, {"site_under_the_outermost_atoms_Å": 1.5, "the_guest_lies": "beside or over the vacancy, rather than in it", "formation_energy_eV": {"rev-vdW-DF2": 1.56, "RPBE": 1.28, "BEEF-vdW": 1.45, "r²SCAN+rVV10": 1.66, "range": "0.38 eV, 26% of their mean size", "signs": "agree"}, "energy_over_that_at_6.1_Å_eV": {"rev-vdW-DF2": -0.59, "RPBE": -0.92, "BEEF-vdW": -0.87, "r²SCAN+rVV10": -0.89, "range": "0.33 eV, 40% of their mean size", "signs": "agree"}, "in_rev-vdW-DF2": {"move_off_the_site_Å": 2.24, "height_over_the_clean_face's_outermost_atoms_Å": 0.78, "nearest_neighbours_Å": {"Si": [2.47, 2.47, 2.47], "Co": [2.65, 2.65, 2.65]}, "bader_charge_e": -0.16, "largest_move_of_a_film_atom_Å": 0.21, "it_and_its_neighbours_Å": "Ag 0.00 0.00 0.78; Si -1.99 1.15 -0.10; Si 0.00 -2.30 -0.10; Si 1.99 1.15 -0.10; Co -1.90 -1.09 -0.71; Co 0.00 2.19 -0.71; Co 1.90 -1.10 -0.71"}}, {"site_under_the_outermost_atoms_Å": 4.5, "the_guest_lies": "in the site", "formation_energy_eV": {"rev-vdW-DF2": 2.15, "RPBE": 2.22, "BEEF-vdW": 2.33, "r²SCAN+rVV10": 2.55, "range": "0.40 eV, 17% of their mean size", "signs": "agree"}, "energy_over_that_at_6.1_Å_eV": {"rev-vdW-DF2": 0.0, "RPBE": 0.01, "BEEF-vdW": 0.01, "r²SCAN+rVV10": 0.01, "range": "0.01 eV, of values near zero", "signs": "too near zero to tell"}, "in_rev-vdW-DF2": {"move_off_the_site_Å": 0.04, "height_over_the_clean_face's_outermost_atoms_Å": -4.5, "nearest_neighbours_Å": {"Co": [2.43, 2.43, 2.43, 2.43], "Si": [2.72, 2.72, 2.72, 2.73, 2.73, 2.73]}, "bader_charge_e": -0.16, "largest_move_of_a_film_atom_Å": 0.15, "it_and_its_neighbours_Å": "Ag 0.00 0.00 -4.50; Co 1.97 -1.14 -3.67; Co -1.98 -1.14 -3.67; Co 0.00 2.28 -3.67; Co 0.00 0.00 -6.93; Si 1.91 -1.10 -6.08; Si -1.91 -1.10 -6.08; Si 0.00 2.21 -6.08; Si 1.92 1.11 -2.90; Si 0.00 -2.21 -2.90; Si -1.92 1.11 -2.90"}}, {"site_under_the_outermost_atoms_Å": 6.1, "the_guest_lies": "in the site", "formation_energy_eV": {"rev-vdW-DF2": 2.15, "RPBE": 2.21, "BEEF-vdW": 2.32, "r²SCAN+rVV10": 2.55, "range": "0.40 eV, 17% of their mean size", "signs": "agree"}, "in_rev-vdW-DF2": {"move_off_the_site_Å": 0.07, "height_over_the_clean_face's_outermost_atoms_Å": -6.03, "nearest_neighbours_Å": {"Co": [2.42, 2.42, 2.42, 2.44], "Si": [2.71, 2.71, 2.71, 2.75, 2.75, 2.75]}, "bader_charge_e": -0.16, "largest_move_of_a_film_atom_Å": 0.19, "it_and_its_neighbours_Å": "Ag 0.00 0.00 -6.03; Co 0.00 -2.27 -6.86; Co 1.97 1.14 -6.86; Co -1.97 1.14 -6.86; Co 0.00 0.00 -3.59; Si 0.00 -2.21 -4.45; Si 1.91 1.10 -4.45; Si -1.91 1.10 -4.45; Si 1.92 -1.11 -7.65; Si -1.92 -1.11 -7.65; Si 0.00 2.21 -7.65"}}], "run_times": ["rev-vdW-DF2 single points on a crystal at several volumes in VASP, 3 runs (1 to 3 atoms): 347 to 395 s each on 16 vCPUs (AMD EPYC).", "RPBE single points on a crystal at several volumes in VASP, 3 runs (1 to 3 atoms): 23 to 37 s each on 16 vCPUs (AMD EPYC).", "BEEF-vdW single points on a crystal at several volumes in VASP, 3 runs (1 to 3 atoms): 395 to 445 s each on 16 vCPUs (AMD EPYC).", "r²SCAN+rVV10 single points on a crystal at several volumes in VASP, 3 runs (1 to 3 atoms): 118 to 367 s each on 16 vCPUs (AMD EPYC).", "a search with the learned potential PET-MAD, 5 runs (48 atoms): 35 to 63 s each on 16 vCPUs (AMD EPYC).", "rev-vdW-DF2 relaxation of a slab in VASP, with the learned potential PET-MAD choosing the steps, 6 runs (48 atoms): 300 to 420 s each on 16 vCPUs (AMD EPYC, Intel Xeon).", "rev-vdW-DF2 single point on a slab in VASP, with Bader's charges by critic2, 5 runs (48 atoms): 272 to 617 s each on 16 vCPUs (AMD EPYC).", "RPBE, BEEF-vdW and r²SCAN+rVV10 single points on a slab in VASP, 5 runs (48 atoms): 1,464 to 2,471 s each on 16 vCPUs (AMD EPYC, Intel Xeon).", "rev-vdW-DF2 test for spin in VASP, 5 runs (48 atoms): 509 to 762 s each on 16 vCPUs (AMD EPYC, Intel Xeon)."]}